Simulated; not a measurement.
{"formula": "Ba2CdBiSb", "space_group": "Cmc2_1", "property": "spin–orbit splittings at the band edges", "method": {"name": "r²SCAN with spin–orbit coupling", "program": "dft", "known_error": "In our tests on 11 semiconductors with no atom heavier than tellurium, r²SCAN's split-off energies were typically 5% under the measured ones (in Carrier and Wei, arXiv:cond-mat/0403409), while its gaps are usually too narrow, and its spin splittings have had only one test against measurement (Sakano et al., arXiv:1205.3005)."}, "notes": ["The bands, and so the gap, were made self-consistent with spin–orbit coupling, with no atom moved.", "Coordinates of k are in the reciprocal axes of the conventional cell.", "The remaining notes are on the crystal's structure and ground state.", "The ground state's two gaps alone don't show whether spin–orbit coupling has inverted the bands.", "Without spin–orbit coupling, the gap in r²SCAN+rVV10 of a compound of Pb, Bi or Po can be far wider than the real one, as it is in PbTe and Bi₂Te₃.", "With spin–orbit coupling a gap in r²SCAN+rVV10 is usually too narrow, unless the bands are inverted, so it needn't be nearer the real one than the gap without."], "caution": "Some of these results are doubtful; see the notes after them.", "structure": {"cell": {"a": 4.944, "b": 18.374, "c": 8.495}, "sites": [["Ba", "4a", 0, 0.0305, 0], ["Ba", "4a", 0, 0.2097, 0.3379], ["Cd", "4a", 0, 0.4086, 0.154], ["Bi", "4a", 0, 0.4325, 0.7905], ["Sb", "4a", 0, 0.1676, 0.7332]], "relaxed_in": "r²SCAN+rVV10", "starting_structure": "a calculated one from the Open Quantum Materials Database"}, "values": {"r²SCAN_gap_without_the_coupling_eV": 0.6, "r²SCAN_gap_with_the_coupling_eV": 0.33, "valence_top_at": "near k = (0, 0.08, 0)", "conduction_bottom_at": "near k = (0.02, 0, 0)", "valence_spin_splitting_meV": 76, "valence_spin_splitting_coefficient_α_eV_Å": 1.4, "conduction_spin_splitting_meV": 55, "conduction_spin_splitting_coefficient_α_eV_Å": 1.2}, "ground_state": {"method": "r²SCAN+rVV10", "program": "dft", "energy_above_hull_meV_per_atom": 0, "magnetic_order": "none"}, "notes_on_the_results": {"notes": ["In so narrow a gap the coupling may have inverted the bands, which this calculation doesn't check.", "Without the coupling, the valence edge at Γ has three levels within 195 meV. With it, the second pair of levels there lies 204 meV lower than the first, and the third 771 meV lower. The closest fit to one threefold level has a split-off energy of 653 meV. That doesn't count as a value, since without the coupling another level lies 704 meV lower, and the coupling here may be strong enough to mingle the two.", "Without the coupling, the conduction edge isn't a threefold level that lies clear of the other bands, so it gets no split-off energy.", "Spins at the valence edge: the band's two branches lie 76 meV apart. The edge lies 0.029 Å⁻¹ from Γ, where time reversal makes them meet, and 20 meV higher than the band there. Near Γ they part by 2αk, with a linear coefficient α of 1.45 eV Å along [0 1 0], 0.76 along [1 0 0], and next to nothing at right angles to both. The spins circle round the point at right angles to k, in Rashba's pattern. Their component along any one axis makes up at most 80% of their squared length, with each direction of k weighted by its splitting squared. Rashba's pattern makes up 90% of the spins' squared length, with the same weights.", "Spins at the conduction edge: the band's two branches lie 55 meV apart. The edge lies 0.026 Å⁻¹ from Γ, where time reversal makes them meet, and 18 meV lower than the band there. Near Γ they part by 2αk, with a linear coefficient α of 1.17 eV Å along [1 0 0], 0.43 along [0 1 0], and next to nothing at right angles to both. The spins keep mostly to one axis, along [0 1 0]. Their component along it makes up 91% of their squared length, with each direction of k weighted by its splitting squared. But the spin–orbit field that splits the branches keeps less to one axis than the spins do, since they follow it more fully along some axes than along others. The field's share, which is the largest α² over the sum of α² along α's three principal axes, is 88%, and counts as the overall share. Rashba's pattern makes up 78% of the spins' squared length, with the same weights."]}, "run_times": {"this_property": ["r²SCAN single point, 2 runs (10 atoms): 14 s (24 k-points) and 44 s (144 k-points) on 4 vCPUs (Intel Xeon).", "r²SCAN single point with band energies (10 atoms, 60 k-points, bands at 102 k-points): 28 s on 16 vCPUs (Intel Xeon).", "r²SCAN single point with band energies (10 atoms, 60 k-points, bands at 16 k-points): 37 s on 4 vCPUs (Intel Xeon).", "r²SCAN+SOC single point with band energies (10 atoms, 48 k-points, with a search for the band edges over many further k-points): 98 s on 16 vCPUs (Intel Xeon).", "Together these used 40 vCPU-minutes."]}}